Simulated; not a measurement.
{"formula": "C8H12Li2N2O13", "space_group": "P2_1/m", "property": "surface energy and band edges", "of": {"face": "(1 0 0)", "termination": "2 H, with H2O4 at 0.24 Å beneath it as cut"}, "method": {"name": "r²SCAN+rVV10 on a slab, with HSE06 for the band edges that are marked so", "program": "dft", "known_error": "In our tests on ten faces, ionisation energies were on average 0.4 eV off in HSE06 and 0.8 in r²SCAN, and up to 1.1 and 1.7 too low (MgO), and seven faces' affinities 0.3 and 0.4 eV off on average, and up to 0.9 and 1.2; the surface energy is untested."}, "notes": ["The band edges are the crystal's own, and leave out the face's states in the gap.", "Layers, chains or molecules can stay where the learned potential left them, with forces under the limit, so the outer atoms' moves are unsure.", "The cut breaks 4.0 Li–O (2.03 to 2.08 Å) bonds per nm², besides 8.0 H···O (1.74 Å) hydrogen bonds, for the two new faces together.", "The slab is bare and stoichiometric. A learned potential (PET-OMat) chose its cut and starting positions, from which r²SCAN+rVV10 relaxed it, with its middle held. A reconstruction may have been missed.", "The remaining notes are on the crystal's structure and ground state.", "The gap in r²SCAN+rVV10 is typically 20 to 30% too narrow, by our tests."], "caution": "Some of these results are doubtful; see the notes after them.", "values": {"surface_energy_J_per_m2": 0.37, "ionisation_energy_eV": 7.37, "electron_affinity_eV": 4.51, "ionisation_energy_hse06_eV": 8.23, "electron_affinity_hse06_eV": 4.16, "gap_at_face_eV": 2.65, "filled_surface_states_above_valence_top_eV": 0.21, "tensile_surface_stress_averaged_over_directions_N_per_m": 0.5, "outer_atoms_move_out_from_slab_middle_A": {"H": -0.97}}, "structure": {"cell": {"a": 6.543, "b": 11.661, "c": 8.536, "beta": 99.93}, "sites": [["Li", "2e", 0.1259, 0.25, 0.4483], ["Li", "2e", 0.6645, 0.25, 0.4406], ["C", "4f", 0.1733, 0.0469, 0.9102], ["C", "4f", 0.256, 0.1505, 0.0103], ["C", "4f", 0.3882, 0.1506, 0.1597], ["C", "4f", 0.4879, 0.0519, 0.2627], ["O", "2e", 0.4357, 0.25, 0.5849], ["O", "2e", 0.9117, 0.25, 0.2374], ["O", "2e", 0.9213, 0.25, 0.6016], ["O", "4f", 0.0666, 0.0641, 0.7788], ["O", "4f", 0.1594, 0.0857, 0.4214], ["O", "4f", 0.2192, 0.5537, 0.9656], ["O", "4f", 0.3823, 0.5757, 0.6204], ["O", "4f", 0.4383, 0.5526, 0.2212], ["N", "2e", 0.196, 0.25, 0.9416], ["N", "2e", 0.4489, 0.25, 0.2265], ["H", "4f", 0.0324, 0.6844, 0.3298], ["H", "4f", 0.0605, 0.0372, 0.3525], ["H", "4f", 0.1297, 0.6835, 0.8292], ["H", "4f", 0.2372, 0.0334, 0.4986], ["H", "4f", 0.3305, 0.5552, 0.1061], ["H", "4f", 0.4685, 0.1835, 0.6533]], "relaxed_in": "r²SCAN+rVV10", "starting_structure": "a measured one from the Crystallography Open Database", "slab": {"atoms": 222, "thickness_A": 19.3, "surface_cell": {"a": 8.54, "b": 11.66, "gamma": 90.0}}}, "ground_state": {"method": "r²SCAN+rVV10", "program": "dft", "energy_above_hull_meV_per_atom": 116, "magnetic_order": "none"}, "notes_on_the_results": {"notes": ["Relaxing moves H atoms by up to 1.4 Å, so the values are of a face that has rearranged, and may no longer end as it was cut.", "The remaining notes are on the crystal's structure and ground state.", "Its volume ends 7% smaller than in the measured structure from which it began. The calculation leaves out thermal and zero-point expansion."]}, "run_times": {"this_property": ["The learned potential PET-OMat, first guess at the structure, which DFT may not use (74 atoms): 54 s on 4 vCPUs (AMD EPYC).", "The learned potential PET-OMat, screening and relaxations of candidate slabs, 5 runs: from 9 s (at most 128 atoms) to 17 min (at most 200 atoms, 5 faces) on 16 vCPUs, summing to 38 min.", "r²SCAN+rVV10 relaxation in a fixed cell, 10 runs (cell with vacuum): from 28 s (74 atoms, 6 k-points, 16 steps) to 1.7 min (148 atoms, 4 k-points, 16 steps) on 16 vCPUs, summing to 11 min.", "r²SCAN+rVV10 single point, 18 runs: from 7 s (74 atoms, 4 k-points, cell with vacuum) to 73 s (148 atoms, 4 k-points, cell with vacuum) on 16 vCPUs, summing to 7.5 min.", "r²SCAN+rVV10 single point with band energies, 7 runs: from 5 s (74 atoms, 12 k-points, bands at 1 k-point) to 1.7 min (222 atoms, 6 k-points, bands at 12 k-points, cell with vacuum) on 16 vCPUs, summing to 6.0 min.", "HSE06 single point with band energies (74 atoms, 20 k-points, bands at 3 k-points): 69 s on 32 vCPUs (Intel Xeon).", "HSE06 single point, 5 runs (4 k-points, cell with vacuum): from 22 s (74 atoms) to 4.0 min (148 atoms) on 16 vCPUs, summing to 8.0 min.", "Together these used 19 vCPU-hours.", "These runs were for 5 cuts of its faces together."]}}